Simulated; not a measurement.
{"material": "amorphous Bi₄₈Ta₃₅Pb₁₇ oxide", "family": "optical oxide films and glasses", "design": {"base": "Bi", "second": "Pb", "second_percent": 17, "third": "Ta", "third_percent": 35, "fourth": null, "fourth_percent": 0}, "nominal_atomic_percent": {"Bi": 17.36, "O": 63.83, "Pb": 6.15, "Ta": 12.66}, "method": "The learned potential PET-MAD-S 1.6 cooled 6 melts of about 100 atoms (starting temperature 4400 to 4500 K) at 96 to 99 K/ps, with its pressure corrected to DFT's, to 45% of their starting temperature, and then to 300 K in a few ps. r²SCAN+rVV10 then relaxed each glass's atoms and volume at 0 K. Springs kept the hot anions from pairing. So fast a quench leaves more disorder than a real glass has, and the composition may really crystallise or unmix. VASP then calculated the cells in r²SCAN+rVV10 at one k-point, without spin. A cell counts as relaxed if no force is over 0.15 eV/Å. A learned potential proposes how the ions follow a strain or a field, and directions in which it slides are pinned. That can leave one cell's modulus a fifth too high. The moduli are Voigt's averages, an upper bound. Neighbours are counted within 1.32 times the cation's usual distance to its three nearest anions, and their means are over the cations. The mean bond length averages each kind of bond's median. The formation energy is from the elements' crystals and molecules, whose runs had their own cutoff and k-meshes, with no correction. The electrons' responses are plain r²SCAN's. ε∞ and the Born charges are from our DFT code, by perturbation theory on a 3×3×3 mesh, and the ions' part of κ from its r²SCAN+rVV10 forces at one k-point. For the charges and the ions' part, our DFT code first relaxed each cell's atoms and volume again, in r²SCAN+rVV10. ε∞, the other values and any relaxed structure shown are of the cells as VASP had relaxed them. The spectrum is VASP's, of independent electrons on a 2×2×2 mesh, with the empty bands raised by HSE06's shift. Tauc's line is fitted where α is 30,000 to 200,000 per cm, and no gap is given where it ends well below the cells' lowest transitions. The index is at 633 nm, from our DFT code's ε∞, with that spectrum's dispersion.", "check_against_measurements": {"summary": "Against measurements on dense films and bulk glasses of oxides and oxynitrides, this method's mean error, and its root-mean-square error in a change, were: density 1% low and 5% (45 cases); Young's modulus 18% low and 21% (29 cases); index 1% high and 3% (34 cases); dielectric constant κ 3% low and 37% (76 cases); Tauc gap 13% low and 23% (31 cases, and 1 with no value). Over amorphous materials of all sorts, they were 1% high and 2% for 50 bond lengths, and 1% high and 13% for 53 coordination numbers. No formation energy or thermal conductivity was compared. Those cases had ε∞, the Born charges and the forces from VASP, so the index and κ with our DFT code's haven't been compared with measurements.", "properties": {"density": {"bar": "met", "least_change_taken_as_resolved": "12%"}, "Young's modulus": {"bar": "missed, with an error in a change of 21% (23% among films), against a bar of 11% and 64% for predicting no change", "least_change_taken_as_resolved": "26%"}, "refractive index": {"bar": "missed, with an error in a change of 4.1% among films, against a bar of 3.5% and 19% for predicting no change", "least_change_taken_as_resolved": "7%"}, "dielectric constant κ": {"bar": "missed, with an error in a change of 37% (45% among films), against a bar of 15% and 90% for predicting no change", "least_change_taken_as_resolved": "57%"}, "Tauc gap": {"bar": "missed, with an error in a change of 23%, against a bar of 9% and 39% for predicting no change", "least_change_taken_as_resolved": "26%"}, "mean bond length": {"bar": "missed, with an error in a change of 2.7% among films, against a bar of 2% and 22% for predicting no change", "least_change_taken_as_resolved": "4%"}, "mean coordination number": {"bar": "missed, with an error in a change of 13% (15% among films), against a bar of 10% and 69% for predicting no change", "least_change_taken_as_resolved": "17%"}}}, "density_g_per_cm3": {"mean": 8.363, "standard_error": 0.134, "cells": 6}, "youngs_modulus_gpa": {"mean": 51.193, "standard_error": 4.156, "cells": 4}, "refractive_index": {"mean": 2.278, "standard_error": 0.027, "cells": 4}, "static_dielectric_constant": {"mean": 27.534, "standard_error": 2.824, "cells": 4}, "tauc_gap_ev": {"mean": 3.522, "standard_error": 0.077, "cells": 4}, "mean_coordination": {"mean": 5.521, "standard_error": 0.061, "cells": 6}, "mean_bond_length_angstrom": {"mean": 2.226, "standard_error": 0.008, "cells": 6}, "formation_energy_ev_per_atom": {"mean": -2.095, "standard_error": 0.013, "cells": 6}, "reuss_lower_bound_on_youngs_modulus_gpa": 43.394, "neighbours": {"Bi": {"O": {"number": 5.365, "median_distance_angstrom": 2.303}}, "O": {"Bi": {"number": 1.457, "median_distance_angstrom": 2.303}, "Pb": {"number": 0.572, "median_distance_angstrom": 2.53}, "Ta": {"number": 1.099, "median_distance_angstrom": 1.964}}, "Pb": {"O": {"number": 5.919, "median_distance_angstrom": 2.53}}, "Ta": {"O": {"number": 5.539, "median_distance_angstrom": 1.964}}}, "spectrum": {"note": "Near and below the gap it includes the defect states that so fast a quench leaves.", "photon_energy_ev": [2.5, 3.0, 3.5, 4.0, 4.5, 5.0, 5.5, 6.0, 6.5], "epsilon_2": [0.0, 0.0, 0.015, 0.482, 1.753, 3.252, 5.329, 6.47, 6.888]}, "notes_on_the_results": {"remarks": ["Cell 4 gave no elastic constants. They came out unstable, which this method's noise can cause.", "Cell 6 gave no elastic constants. They came out unstable, which this method's noise can cause.", "HSE06's highest filled and lowest empty levels at Γ, which may be a defect's, lie 3.83, 3.65, 3.50, 3.67 eV apart in the cells. It puts the six levels on each side of the gap 0.74 eV further apart, on average, than r²SCAN does.", "Tauc's line is fitted to the cells' mean r²SCAN spectrum of independent electrons, raised by that much, where α is 30,000 to 200,000 cm⁻¹. α first reaches 10,000 cm⁻¹ at 3.75 eV and 100,000 cm⁻¹ at 4.35 eV.", "The cells' own indices are 2.253, 2.329, 2.212, 2.315, and those cells' mean density is 8.320 g/cm³."]}, "run_times": ["r²SCAN response to a field in our DFT code, 8 runs (99 to 100 atoms): 44 to 67 s each on one H100.", "r²SCAN+rVV10 relaxation in our DFT code, 4 runs (99 to 100 atoms): 181 to 386 s each on 8 vCPUs (Intel Xeon).", "r²SCAN+rVV10 force constants in our DFT code, along moves proposed by the learned potential PET-MAD-S 1.6, 4 runs (99 to 100 atoms): 171 to 302 s each on 8 vCPUs (AMD EPYC, Intel Xeon)."]}